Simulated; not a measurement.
{"formula": "Sr2CdUO6", "space_group": "P2_1/c", "property": "refractive index and optical absorption", "method": {"name": "r²SCAN by independent particles, moved to HSE06's gap, without excitons, local fields, phonons or spin–orbit coupling", "program": "dft", "known_error": "In our tests on 54 crystals with direct gaps over 1.2 eV, it missed the refractive index measured below the gap by 3% on average, while Abbe numbers were about a quarter too high, and absorption near the edge was often only half the measured."}, "notes": ["With an empty 5f shell, the real absorption can begin far under HSE06's gap. UO₃'s begins about 1 eV under it (Wei et al., Chem. Sci. 16, 6744, 2025), and uranyl salts absorb from 2.5 eV (Skrodzki et al., Sci. Rep. 8, 11629, 2018), though our HSE06 gives UO₂F₂ a gap of 5.0 eV. If p, d or f levels of uranium form a band edge, spin–orbit coupling mixes them, which can brighten a weak or forbidden transition, though not one that parity forbids. r²SCAN misplaces the f levels of uranium, so the transitions from or to them are unreliable.", "The onsets share the error of HSE06's gap. In our three tests on gaps that end in an empty f level, HSE06 without spin–orbit coupling lay 0 to 1.1 eV above the measured optical gap.", "Coordinates of k are in the reciprocal axes of the conventional cell.", "The remaining notes are on the crystal's structure and ground state.", "Where empty 5f levels set the gap, that in r²SCAN can be far narrower than a hybrid functional's, and we haven't tested it against measurement.", "With spin–orbit coupling a gap in r²SCAN is usually too narrow, so it needn't be nearer the real one than the gap without."], "caution": "Some of these results are doubtful; see the notes after them.", "values": {"refractive_index_at_long_wavelengths": 1.98, "electronic_permittivity": 3.92, "refractive_index_at_589_nm": 2.02, "refractive_index_at_589_nm_by_polarisation": {"at 14° from c": 2.01, "along b": 2.02, "at 21° from a": 2.03}, "birefringence_at_long_wavelengths": 0.018, "birefringence_at_589_nm": 0.019, "abbe_number": 32, "onset_of_direct_absorption_at_1_per_μm_eV": 4.65, "onset_above_band_gap_eV": 0.89, "onset_of_direct_absorption_at_10_per_μm_eV": 4.92, "direct_absorption_at_589_nm_per_μm": 0, "efficiency_of_an_ideal_solar_cell_0.5_μm_thick_by_direct_absorption_percent": 0.0}, "structure": {"cell": {"a": 5.902, "b": 6.06, "c": 10.219, "beta": 124.8}, "sites": [["Sr", "4e", 0.2344, 0.0493, 0.7476], ["Cd", "2a", 0, 0, 0], ["U", "2d", 0.5, 0, 0.5], ["O", "4e", 0.1677, 0.19, 0.4526], ["O", "4e", 0.2547, 0.7191, 0.4424], ["O", "4e", 0.3637, 0.0391, 0.2633]], "relaxed_in": "r²SCAN", "starting_structure": "a calculated one from the Materials Project"}, "ground_state": {"method": "r²SCAN", "program": "dft", "energy_above_hull_meV_per_atom": 2, "magnetic_order": "none"}, "notes_on_the_results": {"notes": ["Every transition is moved up by 1.62 eV, which makes the least direct gap 3.78 eV, as in HSE06. That is also its band gap, to within 0.02 eV.", "The transition across r²SCAN's least direct gap, at the zone-boundary point k = (0.5, 0, 0), is forbidden or nearly so: its Kane energy 2|p|²/m is under 0.01 eV. No transition at that point up to 3.0 eV higher has a mean Kane energy of 1 eV.", "Direct absorption that is under 1 per μm, but can still matter in a thick piece, begins at the least direct gap of 3.78 eV.", "The polarisations' onsets lie close together: their spread, from where one reaches 1 per μm to where all do, is 0.07 eV.", "Up to 11 eV, the mean ε₂, smoothed, has peaks of 3.7 at 5.7 eV, 5.9 at 7.6 eV and 4.8 at 8.1 eV.", "Spin–orbit coupling, which is left out, narrows the least direct gap by 0.28 eV, and may move the onsets by as much."]}, "run_times": {"this_property": ["HSE06 single point with band energies (20 atoms, 36 k-points, bands at 7 k-points): 3.8 min on 16 vCPUs (AMD EPYC).", "r²SCAN single point with independent-particle optics, 2 runs (20 atoms, 60 k-points): 32 s (1 k-point for the optics, 74 empty bands) and 9.6 min (107 empty bands) on 4 vCPUs (AMD EPYC).", "Together these used 1.7 vCPU-hours."]}}